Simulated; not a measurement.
{"formula": "LuVO4", "space_group": "I4_1/a", "property": "surface energy and band edges", "of": {"face": "(1 0 1)", "termination": "Lu, with O at 0.08 Å beneath it as cut"}, "method": {"name": "r²SCAN on a slab, with HSE06 for the band edges that are marked so", "program": "dft", "known_error": "In our tests on ten faces, ionisation energies were on average 0.4 eV off in HSE06 and 0.8 in r²SCAN, and up to 1.1 and 1.7 too low (MgO), and seven faces' affinities 0.3 and 0.4 eV off on average, and up to 0.9 and 1.2; the surface energy is untested."}, "notes": ["The cut breaks 20.0 Lu–O (2.30 to 2.34 Å) bonds per nm², for the two new faces together.", "The slab is bare and stoichiometric. A learned potential (PET-OMat) chose its cut and starting positions, from which r²SCAN relaxed it, with its middle held. A reconstruction may have been missed.", "The remaining notes are on the crystal's structure and ground state.", "A real form can lie above another if it is made at high pressure or temperature. DFT can also misrank two forms, as r²SCAN puts rutile above anatase, and hcp Co above bcc.", "In our tests on thirteen oxides of pentavalent V, the gap in r²SCAN was from 13% narrower than the measured one to 30% wider, and more often wider."], "values": {"surface_energy_J_per_m2": 1.14, "ionisation_energy_eV": 6.32, "electron_affinity_eV": 3.38, "ionisation_energy_hse06_eV": 7.04, "electron_affinity_hse06_eV": 2.87, "gap_at_face_eV": 2.94, "tensile_surface_stress_averaged_over_directions_N_per_m": -0.1, "outer_atoms_move_out_from_slab_middle_A": {"Lu": -0.35}}, "structure": {"origin_choice": 2, "cell": {"a": 4.97, "c": 10.991}, "sites": [["Lu", "4a", 0, 0.25, 0.125], ["V", "4b", 0, 0.25, 0.625], ["O", "16f", 0.1502, 0.006, 0.2938]], "relaxed_in": "r²SCAN", "starting_structure": "a calculated one from the Materials Project", "slab": {"atoms": 60, "thickness_A": 22.6, "surface_cell": {"a": 4.97, "b": 6.52, "gamma": 112.4}}}, "ground_state": {"method": "r²SCAN", "program": "dft", "energy_above_hull_meV_per_atom": 21, "magnetic_order": "none"}, "notes_on_the_results": {"notes": ["The remaining notes are on the crystal's structure and ground state.", "The crystal's relaxation began in space group C2/c with 12 atoms in the primitive cell, and ended within 0.03 Å of the higher symmetry of space group I4_1/a.", "The crystal lies 21 meV per atom above another structure of this formula, a measured one (COD 9013518) in space group I4_1/amd."]}, "run_times": {"this_property": ["The learned potential PET-OMat, first guess at the structure, which DFT may not use (12 atoms): 10 s on 4 vCPUs (AMD EPYC).", "The learned potential PET-OMat, screening and relaxations of candidate slabs, 3 runs (at most 128 atoms): from 1.8 min (1 face) to 7.6 min (12 faces) on 16 vCPUs, summing to 12 min.", "r²SCAN relaxation in a fixed cell, 6 runs (cell with vacuum): from 13 s (24 atoms, 16 k-points, 7 steps) to 33 s (60 atoms, 12 k-points, 5 steps) on 16 vCPUs (AMD EPYC), summing to 2.2 min.", "r²SCAN single point, 7 runs: from 6 s (12 atoms, 5×5×5 k-mesh) to 32 s (48 atoms, 4 k-points, cell with vacuum) on 4 vCPUs (AMD EPYC), summing to 1.8 min.", "r²SCAN single point, 5 runs (cell with vacuum): from 10 s (36 atoms, 20 k-points) to 36 s (60 atoms, 20 k-points) on 16 vCPUs (AMD EPYC), summing to 1.7 min.", "r²SCAN single point with band energies, 3 runs (cell with vacuum): from 31 s (36 atoms, 25 k-points, bands at 38 k-points) to 61 s (72 atoms, 12 k-points, bands at 20 k-points) on 16 vCPUs (AMD EPYC), summing to 2.1 min.", "r²SCAN single point with band energies (12 atoms, 75 k-points, bands at 1 k-point): 7 s on 4 vCPUs (AMD EPYC).", "HSE06 single point with band energies (12 atoms, 75 k-points, bands at 2 k-points): 16 s on 16 vCPUs (AMD EPYC).", "HSE06 single point, 3 runs (cell with vacuum): from 71 s (24 atoms, 9 k-points) to 11 min (48 atoms, 4 k-points) on 16 vCPUs (AMD EPYC), summing to 18 min.", "Together these used 9.8 vCPU-hours.", "These runs were for 3 cuts of its faces together."]}}